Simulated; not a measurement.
{"series": "A free film of a compound in the phase polar orthorhombic (Pca2₁) with (111) faces, 5 layers of cations thick, at its crystal's own lattice, with 1 × (NH3 taken up) on each face of the cell", "what_changes": "the compound", "about": "These values are gathered from the members' own records, and the series may have further members that aren't given here. A pair of members is compared in the methods that have both. The methods disagree on it if two put it in opposite orders, each by more than any stated margin, and it's otherwise too close to tell if one is within that margin. Signs are counted likewise. A percentage is null where the mean size is within the margin. Agreement between methods doesn't show that they're right.", "quantities": [{"quantity": "the film's energy over the compound's usual crystal, against free NH3 at 0 K, in meV per cation", "methods_and_checks": ["Single points, in VASP unless another code is named, on r²SCAN+rVV10 structures that the learned potential PET-MAD searched, at 0 K with static nuclei. One-shot HSE06 is HSE06's energy and levels on r²SCAN+rVV10's orbitals, without self-consistency. r²SCAN+rVV10's adsorption energies of water, with no vibrations, against 10 heats measured on oxides' powders: 39% off on average (our mark is 25%), and 10 are too large in size; the changes between them are 59% off (mark 50%), and 26 of 33 go the right way. This missed our marks. r²SCAN+rVV10's adsorption energies of water and ammonia, with no vibrations, against 6 from thermal desorption off single faces of TiO2 and MgO: 24% off on average (our mark is 25%), and 5 are too large in size; the changes between them are 40% off (mark 50%), and 6 of 6 go the right way. This met our marks. r²SCAN+rVV10's surface energies with water, against 7 measured on powders: 62% off on average (our mark is 25%), and 0 are too large in size; the changes between them are 92% off (mark 50%), and 13 of 17 go the right way. This missed our marks. A search with twice the effort, from another seed, found a lower form, by over 0.02 J/m², in 3 of 34 films with an ending or moved ions that keep their phase. The largest gain was 0.09 J/m², or 8% of their mean surface energy. The records give the forms so found, but a film with no such start may have missed as much."], "members": [{"member": "HfO2", "note": "Its faces have over 11 μC/cm² of uncancelled charge.", "r²SCAN+rVV10": 386.0, "r²SCAN": 346.0, "PBEsol": 319.1, "LDA": 339.7, "one-shot HSE06": 330.2}, {"member": "ZrO2", "note": "Its faces have over 11 μC/cm² of uncancelled charge.", "r²SCAN+rVV10": 347.2, "r²SCAN": 309.8, "PBEsol": 291.3, "LDA": 309.8, "one-shot HSE06": 304.1}, {"member": "Hf0.5Zr0.5O2", "note": "Its faces have over 11 μC/cm² of uncancelled charge.", "r²SCAN+rVV10": 361.6, "r²SCAN": 323.1, "PBEsol": 300.9, "LDA": 319.6, "one-shot HSE06": 313.7}], "agreement": {"margin": 3.0, "all methods": {"on_each_member's_sign": {"agree": 3, "disagree": 0}, "on_each_pair's_order": {"agree": 3, "disagree": 0}}, "r²SCAN against r²SCAN+rVV10": {"on_each_member's_sign": {"agree": 3, "disagree": 0}, "on_each_pair's_order": {"agree": 3, "disagree": 0}, "mean_difference": -38.6, "mean_absolute_difference_as_percent_of_the_mean_size": 10.6, "mean_absolute_difference_in_changes_between_members_as_percent_of_their_mean_size": 6.7}, "PBEsol against r²SCAN+rVV10": {"on_each_member's_sign": {"agree": 3, "disagree": 0}, "on_each_pair's_order": {"agree": 3, "disagree": 0}, "mean_difference": -61.2, "mean_absolute_difference_as_percent_of_the_mean_size": 16.8, "mean_absolute_difference_in_changes_between_members_as_percent_of_their_mean_size": 28.4}, "LDA against r²SCAN+rVV10": {"on_each_member's_sign": {"agree": 3, "disagree": 0}, "on_each_pair's_order": {"agree": 3, "disagree": 0}, "mean_difference": -41.9, "mean_absolute_difference_as_percent_of_the_mean_size": 11.5, "mean_absolute_difference_in_changes_between_members_as_percent_of_their_mean_size": 22.9}, "one-shot HSE06 against r²SCAN+rVV10": {"on_each_member's_sign": {"agree": 3, "disagree": 0}, "on_each_pair's_order": {"agree": 3, "disagree": 0}, "mean_difference": -48.9, "mean_absolute_difference_as_percent_of_the_mean_size": 13.4, "mean_absolute_difference_in_changes_between_members_as_percent_of_their_mean_size": 32.7}}}, {"quantity": "the film's gap, in eV", "methods_and_checks": ["Single points, in VASP unless another code is named, on r²SCAN+rVV10 structures that the learned potential PET-MAD searched, at 0 K with static nuclei. One-shot HSE06 is HSE06's energy and levels on r²SCAN+rVV10's orbitals, without self-consistency. The crystals' ionisation energies in HSE06, one-shot or self-consistent, against 9 from photoemission on oxides and GaN: 7% off on average (our mark is 10%), and 3 are too large in size; the changes between them are 71% off (mark 50%), and 24 of 27 go the right way. This missed our marks. A search with twice the effort, from another seed, found a lower form, by over 0.02 J/m², in 3 of 34 films with an ending or moved ions that keep their phase. The largest gain was 0.09 J/m², or 8% of their mean surface energy. The records give the forms so found, but a film with no such start may have missed as much. With hydrogen on the faces, the levels depend on which of several nearly tied arrangements is lowest. In 33 of our first 94 watered films with several forms, those within 0.1 eV of each other differed by over 0.5 eV in the vacuum's step, and by up to 1.9 eV, or 30% of an ionisation energy. One-shot gaps are wider than self-consistent ones by 10% in TiO2, 32% in CeO2, and within 5% of them in our other compounds that had both."], "members": [{"member": "HfO2", "note": "Its faces have over 11 μC/cm² of uncancelled charge.", "r²SCAN+rVV10": 2.83, "one-shot HSE06": 3.91}, {"member": "ZrO2", "note": "Its faces have over 11 μC/cm² of uncancelled charge.", "r²SCAN+rVV10": 2.96, "one-shot HSE06": 4.16}, {"member": "Hf0.5Zr0.5O2", "note": "Its faces have over 11 μC/cm² of uncancelled charge.", "r²SCAN+rVV10": 2.98, "one-shot HSE06": 4.18}], "agreement": {"margin": 0.05, "one-shot HSE06 against r²SCAN+rVV10": {"on_each_member's_sign": {"agree": 3, "disagree": 0}, "on_each_pair's_order": {"agree": 2, "disagree": 0, "too_close_to_tell": 1}, "mean_difference": 1.16, "mean_absolute_difference_as_percent_of_the_mean_size": 39.7, "mean_absolute_difference_in_changes_between_members_as_percent_of_their_mean_size": 80.0}}}, {"quantity": "the energy of the change from the bare film, against free NH3 at 0 K, in eV for each (NH3 taken up)", "methods_and_checks": ["Single points, in VASP unless another code is named, on r²SCAN+rVV10 structures that the learned potential PET-MAD searched, at 0 K with static nuclei. One-shot HSE06 is HSE06's energy and levels on r²SCAN+rVV10's orbitals, without self-consistency. r²SCAN+rVV10's adsorption energies of water, with no vibrations, against 10 heats measured on oxides' powders: 39% off on average (our mark is 25%), and 10 are too large in size; the changes between them are 59% off (mark 50%), and 26 of 33 go the right way. This missed our marks. r²SCAN+rVV10's adsorption energies of water and ammonia, with no vibrations, against 6 from thermal desorption off single faces of TiO2 and MgO: 24% off on average (our mark is 25%), and 5 are too large in size; the changes between them are 40% off (mark 50%), and 6 of 6 go the right way. This met our marks. r²SCAN+rVV10's surface energies with water, against 7 measured on powders: 62% off on average (our mark is 25%), and 0 are too large in size; the changes between them are 92% off (mark 50%), and 13 of 17 go the right way. This missed our marks. A search with twice the effort, from another seed, found a lower form, by over 0.02 J/m², in 3 of 34 films with an ending or moved ions that keep their phase. The largest gain was 0.09 J/m², or 8% of their mean surface energy. The records give the forms so found, but a film with no such start may have missed as much."], "members": [{"member": "HfO2", "note": "Its faces have over 11 μC/cm² of uncancelled charge.", "r²SCAN+rVV10": -1.531, "r²SCAN": -1.367, "PBEsol": -1.396, "LDA": -1.767, "one-shot HSE06": -1.221}, {"member": "ZrO2", "note": "Its faces have over 11 μC/cm² of uncancelled charge.", "r²SCAN+rVV10": -1.414, "r²SCAN": -1.253, "PBEsol": -1.297, "LDA": -1.684, "one-shot HSE06": -1.14}, {"member": "Hf0.5Zr0.5O2", "note": "Its faces have over 11 μC/cm² of uncancelled charge.", "r²SCAN+rVV10": -1.48, "r²SCAN": -1.32, "PBEsol": -1.369, "LDA": -1.742, "one-shot HSE06": -1.193}], "agreement": {"margin": 0.03, "all methods": {"on_each_member's_sign": {"agree": 3, "disagree": 0}, "on_each_pair's_order": {"agree": 2, "disagree": 0, "too_close_to_tell": 1}}, "r²SCAN against r²SCAN+rVV10": {"on_each_member's_sign": {"agree": 3, "disagree": 0}, "on_each_pair's_order": {"agree": 3, "disagree": 0}, "mean_difference": 0.162, "mean_absolute_difference_as_percent_of_the_mean_size": 11.0, "mean_absolute_difference_in_changes_between_members_as_percent_of_their_mean_size": 3.4}, "PBEsol against r²SCAN+rVV10": {"on_each_member's_sign": {"agree": 3, "disagree": 0}, "on_each_pair's_order": {"agree": 2, "disagree": 0, "too_close_to_tell": 1}, "mean_difference": 0.121, "mean_absolute_difference_as_percent_of_the_mean_size": 8.2, "mean_absolute_difference_in_changes_between_members_as_percent_of_their_mean_size": 20.5}, "LDA against r²SCAN+rVV10": {"on_each_member's_sign": {"agree": 3, "disagree": 0}, "on_each_pair's_order": {"agree": 2, "disagree": 0, "too_close_to_tell": 1}, "mean_difference": -0.256, "mean_absolute_difference_as_percent_of_the_mean_size": 17.4, "mean_absolute_difference_in_changes_between_members_as_percent_of_their_mean_size": 29.1}, "one-shot HSE06 against r²SCAN+rVV10": {"on_each_member's_sign": {"agree": 3, "disagree": 0}, "on_each_pair's_order": {"agree": 2, "disagree": 0, "too_close_to_tell": 1}, "mean_difference": 0.29, "mean_absolute_difference_as_percent_of_the_mean_size": 19.7, "mean_absolute_difference_in_changes_between_members_as_percent_of_their_mean_size": 30.8}}}, {"quantity": "the vacuum's level beside the polarisation's negative face, over that beside its positive one, in eV", "methods_and_checks": ["Single points, in VASP unless another code is named, on r²SCAN+rVV10 structures that the learned potential PET-MAD searched, at 0 K with static nuclei. One-shot HSE06 is HSE06's energy and levels on r²SCAN+rVV10's orbitals, without self-consistency. It hasn't been checked against measurements. A search with twice the effort, from another seed, found a lower form, by over 0.02 J/m², in 3 of 34 films with an ending or moved ions that keep their phase. The largest gain was 0.09 J/m², or 8% of their mean surface energy. The records give the forms so found, but a film with no such start may have missed as much. With hydrogen on the faces, the levels depend on which of several nearly tied arrangements is lowest. In 33 of our first 94 watered films with several forms, those within 0.1 eV of each other differed by over 0.5 eV in the vacuum's step, and by up to 1.9 eV, or 30% of an ionisation energy."], "members": [{"member": "HfO2", "note": "Its faces have over 11 μC/cm² of uncancelled charge.", "r²SCAN+rVV10": 1.98, "r²SCAN": 1.98, "PBEsol": 1.77, "LDA": 1.78}, {"member": "ZrO2", "note": "Its faces have over 11 μC/cm² of uncancelled charge.", "r²SCAN+rVV10": 1.41, "r²SCAN": 1.43, "PBEsol": 1.28, "LDA": 1.29}, {"member": "Hf0.5Zr0.5O2", "note": "Its faces have over 11 μC/cm² of uncancelled charge.", "r²SCAN+rVV10": 1.54, "r²SCAN": 1.55, "PBEsol": 1.39, "LDA": 1.4}], "agreement": {"margin": 0.05, "all methods": {"on_each_member's_sign": {"agree": 3, "disagree": 0}, "on_each_pair's_order": {"agree": 3, "disagree": 0}}, "r²SCAN against r²SCAN+rVV10": {"on_each_member's_sign": {"agree": 3, "disagree": 0}, "on_each_pair's_order": {"agree": 3, "disagree": 0}, "mean_difference": 0.01, "mean_absolute_difference_as_percent_of_the_mean_size": 0.6, "mean_absolute_difference_in_changes_between_members_as_percent_of_their_mean_size": 3.5}, "PBEsol against r²SCAN+rVV10": {"on_each_member's_sign": {"agree": 3, "disagree": 0}, "on_each_pair's_order": {"agree": 3, "disagree": 0}, "mean_difference": -0.163, "mean_absolute_difference_as_percent_of_the_mean_size": 9.9, "mean_absolute_difference_in_changes_between_members_as_percent_of_their_mean_size": 14.0}, "LDA against r²SCAN+rVV10": {"on_each_member's_sign": {"agree": 3, "disagree": 0}, "on_each_pair's_order": {"agree": 3, "disagree": 0}, "mean_difference": -0.153, "mean_absolute_difference_as_percent_of_the_mean_size": 9.3, "mean_absolute_difference_in_changes_between_members_as_percent_of_their_mean_size": 14.0}}}, {"quantity": "the polar shift in the film's middle, as a percentage of the crystal's", "methods_and_checks": ["Single points, in VASP unless another code is named, on r²SCAN+rVV10 structures that the learned potential PET-MAD searched, at 0 K with static nuclei. One-shot HSE06 is HSE06's energy and levels on r²SCAN+rVV10's orbitals, without self-consistency. It hasn't been checked against measurements. A search with twice the effort, from another seed, found a lower form, by over 0.02 J/m², in 3 of 34 films with an ending or moved ions that keep their phase. The largest gain was 0.09 J/m², or 8% of their mean surface energy. The records give the forms so found, but a film with no such start may have missed as much. With hydrogen on the faces, the levels depend on which of several nearly tied arrangements is lowest. In 33 of our first 94 watered films with several forms, those within 0.1 eV of each other differed by over 0.5 eV in the vacuum's step, and by up to 1.9 eV, or 30% of an ionisation energy."], "members": [{"member": "HfO2", "note": "Its faces have over 11 μC/cm² of uncancelled charge.", "r²SCAN+rVV10": 74.0}, {"member": "ZrO2", "note": "Its faces have over 11 μC/cm² of uncancelled charge.", "r²SCAN+rVV10": 70.0}, {"member": "Hf0.5Zr0.5O2", "note": "Its faces have over 11 μC/cm² of uncancelled charge.", "r²SCAN+rVV10": 74.0}]}]}